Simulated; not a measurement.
{"formula": "Cu2MgSnTe4", "space_group": "I-42m", "property": "quasiparticle band gap", "method": {"name": "G₀W₀ from r²SCAN with the DFT code's correction for the incomplete basis, without phonons or spin–orbit coupling, but for the values that name the coupling", "program": "The DFT code, with the basis correction from", "known_error": "In our tests on 40 compounds of Cu, G₀W₀ from r²SCAN with the basis correction and the self-energy's diagonal alone missed 26 measured band gaps by 0.3 eV on average (by 14% in the median) and by 0.8 at worst, and was too wide in 6 and too narrow in 20. It lay from 0.19 eV below to 0.78 eV above the 14 measured optical gaps, which excitons can lower, and differed from them by 7% in the median. Spin–orbit coupling was included in those tests."}, "notes": ["For the gap with spin–orbit coupling, each band edge is moved as the coupling moves it in r²SCAN.", "Coordinates of k are in the reciprocal axes of the conventional cell.", "The remaining notes are on the crystal's structure and ground state.", "The ground state's two gaps alone don't show whether spin–orbit coupling has inverted the bands."], "caution": "Some of these results are doubtful; see the notes after them.", "structure": {"cell": {"a": 6.197, "c": 12.299}, "sites": [["Cu", "4d", 0, 0.5, 0.25], ["Mg", "2a", 0, 0, 0], ["Sn", "2b", 0, 0, 0.5], ["Te", "8i", 0.2497, 0.2497, 0.1405]], "relaxed_in": "r²SCAN+rVV10", "starting_structure": "a calculated one from the Open Quantum Materials Database"}, "values": {"band_gap_eV": 0.92, "gap_type": "direct, or nearly so", "valence_top_at": "Γ", "conduction_bottom_at": "Γ", "least_direct_gap_eV": 0.92, "numerical_error_eV": 0.25, "quasiparticle_weight_at_valence_top": 0.69, "quasiparticle_weight_at_conduction_bottom": 0.73, "gap_between_the_same_states_in_r²SCAN_eV": 0.41, "gap_between_the_same_states_with_bare_exchange_eV": 7.0, "band_gap_with_spin_orbit_eV": 0.76, "least_direct_gap_with_spin_orbit_eV": 0.76}, "ground_state": {"method": "r²SCAN+rVV10", "program": "dft", "energy_above_hull_meV_per_atom": 28, "band_gap_eV": 0.4, "band_gap_with_spin_orbit_eV": 0.24, "magnetic_order": "none"}, "notes_on_the_results": {"notes": ["G₀W₀ starts from r²SCAN without rVV10, whose gap on this structure is 0.41 eV.", "Other k-points, in another valley or along a flat band, lie so near an edge in energy that whether the gap is direct is too close to tell. Taken at face value, the conduction band is 0.03 eV higher at the zone-boundary point k = (0.5, 0.5, 0) than at Γ.", "On 64 k-points, with the screening and the empty bands cut off at 100 eV, G₀W₀'s gap is an unconverged 0.60 eV between the final edge states. Extrapolating the mesh, from 32 and 64 points, changes that by +0.05 eV. The DFT code's own correction for the incomplete basis, taken from two further runs on that finer mesh, one without it and one with it and with the program's own choice of bands and screening cutoff, changes it by +0.26 eV. The numerical error is about ±0.25 eV, mostly from the basis. The basis's share of that error isn't measured for this crystal, but is taken as 40% of the correction, and at least 0.25 eV.", "The compact d levels of Cu converge very slowly with the basis in GW, so where they form a band edge, the gap rests on the DFT code's correction for that basis, and may be off by a few tenths of an eV.", "With the coupling, r²SCAN's least direct gap is 0.26 eV. Its bands are taken not to be inverted, since the states on the gap's two sides don't exchange their weights on the elements.", "As is usual, this G₀W₀ takes only the self-energy's diagonal, and linearises the quasiparticle equation. The weights Z are from the runs without the basis correction.", "The DFT code gives the quasiparticle levels and their correction for the basis, and our own scripts extrapolate them in k-points and interpolate them onto a denser mesh of k-points."]}, "run_times": {"this_property": ["G₀W₀@r²SCAN quasiparticle energies with their ground state (8 atoms, 32 k-points, 599 bands, 100 eV screening cutoff): 63 s on 4 vCPUs (AMD EPYC).", "G₀W₀@r²SCAN quasiparticle energies with their ground state (8 atoms, 4×4×4 k-mesh, 599 bands, 100 eV screening cutoff): 34 s on 16 vCPUs (AMD EPYC).", "r²SCAN+rVV10 single point with band energies, 2 runs (8 atoms, 5×5×5 k-mesh): 12 s (bands at 6 k-points) and 12 s (bands at 1 k-point) on 4 vCPUs.", "G₀W₀@r²SCAN quasiparticle energies without the basis correction, with their ground state (8 atoms, 4×4×4 k-mesh, 599 bands, 100 eV screening cutoff): 80 s on 4 vCPUs (Intel Xeon).", "G₀W₀@r²SCAN quasiparticle energies with the basis correction, with their ground state (8 atoms, 4×4×4 k-mesh, 368 bands, 100 eV screening cutoff): 69 s on 4 vCPUs (Intel Xeon).", "r²SCAN single point, 2 runs (8 atoms): 11 s (144 k-points) and 16 s (36 k-points) on 4 vCPUs (AMD EPYC).", "r²SCAN single point with band energies, 2 runs (8 atoms, 5×5×5 k-mesh): 14 s (bands at 7 k-points) and 23 s (bands at 61 k-points) on 4 vCPUs (AMD EPYC).", "r²SCAN+SOC single point with band energies, 2 runs (8 atoms, 75 k-points): 13 s (bands at 9 k-points) and 16 s (with a search for the band edges over many further k-points) on 16 vCPUs (AMD EPYC).", "r²SCAN single point with band energies, 2 runs (8 atoms): 10 s (5×5×5 k-mesh, bands at 1 k-point) and 13 s (75 k-points, bands at 9 k-points) on 4 vCPUs (AMD EPYC).", "Together these used 38 vCPU-minutes."]}}